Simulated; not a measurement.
{"series": "Ions by the loss of Cl from MoHₙCl4, in the gas", "what_changes": "the number of H ligands, n", "about": "These values are gathered from the members' own records, and the series may have further members that aren't given here. A pair of members is compared in the methods that have both. The methods disagree on it if two put it in opposite orders, each by more than any stated margin, and it's otherwise too close to tell if one is within that margin. Signs are counted likewise. A percentage is null where the mean size is within the margin. Agreement between methods doesn't show that they're right.", "quantities": [{"quantity": "the threshold at 0 K of dissociative attachment, with the electron on what is lost, in eV", "methods_and_checks": ["A threshold is the least energy that an electron has to bring for the parts at rest, with no barrier or resonance calculated, and a negative one means that the step gives out energy. Single points in PySCF, in a triple-zeta basis with diffuse functions (quadruple zeta for CCSD(T)), on ωB97X-D3(BJ) structures, with a shared spin–orbit shift and, unless the value is vertical, zero-point energy. A member may never have been made. Each ion has the lowest form that any start reached. Other isomers weren't searched for, and may lie lower. Thresholds of attachment aren't checked against measurements."], "members": [{"member": "e⁻ + MoCl4 → MoCl3 + Cl⁻", "ωB97M-V": -0.28, "PBE0-D3(BJ)": -0.1, "r²SCAN-D4": 0.08, "B2GP-PLYP-D3(BJ)": -0.02, "CCSD(T)": -0.19}, {"member": "e⁻ + MoHCl4 → MoHCl3 + Cl⁻", "ωB97M-V": -1.4, "PBE0-D3(BJ)": -1.18, "r²SCAN-D4": -1.05, "B2GP-PLYP-D3(BJ)": -1.11, "CCSD(T)": -1.25}, {"member": "e⁻ + MoH2Cl4 → MoH2Cl3 + Cl⁻", "ωB97M-V": -1.86, "PBE0-D3(BJ)": -1.6, "r²SCAN-D4": -1.42, "B2GP-PLYP-D3(BJ)": -1.44, "CCSD(T)": -1.59}], "agreement": {"margin": 0.05, "all methods": {"on_each_member's_sign": {"agree": 2, "disagree": 1}, "on_each_pair's_order": {"agree": 3, "disagree": 0}}, "PBE0-D3(BJ) against ωB97M-V": {"on_each_member's_sign": {"agree": 3, "disagree": 0}, "on_each_pair's_order": {"agree": 3, "disagree": 0}, "mean_difference": 0.22, "mean_absolute_difference_as_percent_of_the_mean_size": 18.6, "mean_absolute_difference_in_changes_between_members_as_percent_of_their_mean_size": 5.1}, "r²SCAN-D4 against ωB97M-V": {"on_each_member's_sign": {"agree": 2, "disagree": 1}, "on_each_pair's_order": {"agree": 3, "disagree": 0}, "mean_difference": 0.383, "mean_absolute_difference_as_percent_of_the_mean_size": 32.5, "mean_absolute_difference_in_changes_between_members_as_percent_of_their_mean_size": 5.7}, "B2GP-PLYP-D3(BJ) against ωB97M-V": {"on_each_member's_sign": {"agree": 2, "disagree": 0, "too_close_to_tell": 1}, "on_each_pair's_order": {"agree": 3, "disagree": 0}, "mean_difference": 0.323, "mean_absolute_difference_as_percent_of_the_mean_size": 27.4, "mean_absolute_difference_in_changes_between_members_as_percent_of_their_mean_size": 10.1}, "CCSD(T) against ωB97M-V": {"on_each_member's_sign": {"agree": 3, "disagree": 0}, "on_each_pair's_order": {"agree": 3, "disagree": 0}, "mean_difference": 0.17, "mean_absolute_difference_as_percent_of_the_mean_size": 14.4, "mean_absolute_difference_in_changes_between_members_as_percent_of_their_mean_size": 11.4}}}, {"quantity": "the threshold at 0 K of dissociative ionisation, in eV", "methods_and_checks": ["A threshold is the least energy that an electron has to bring for the parts at rest, with no barrier or resonance calculated, and a negative one means that the step gives out energy. Single points in PySCF, in a triple-zeta basis with diffuse functions (quadruple zeta for CCSD(T)), on ωB97X-D3(BJ) structures, with a shared spin–orbit shift and, unless the value is vertical, zero-point energy. A member may never have been made. Each ion has the lowest form that any start reached. Other isomers weren't searched for, and may lie lower. The check that follows covers only the members that are marked as within it. On 16 measured thresholds of dissociative ionisation (of halomethanes, three hydrides and three carbonyls), ωB97M-V is off by a mean of 0.25 eV (2.1%), which passes the limit of 3% that was set beforehand, as do its trends."], "members": [{"member": "e⁻ + MoCl4 → MoCl3⁺ + Cl + 2 e⁻", "ωB97M-V": 12.41, "PBE0-D3(BJ)": 12.4, "r²SCAN-D4": 12.43, "B2GP-PLYP-D3(BJ)": 12.34, "CCSD(T)": 12.32}, {"member": "e⁻ + MoHCl4 → MoHCl3⁺ + Cl + 2 e⁻", "ωB97M-V": 11.21, "PBE0-D3(BJ)": 11.25, "r²SCAN-D4": 11.27, "B2GP-PLYP-D3(BJ)": 11.15, "CCSD(T)": 11.16}, {"member": "e⁻ + MoH2Cl4 → MoH2Cl3⁺ (rearranged) + Cl + 2 e⁻", "note": "MoH2Cl3⁺ has 1 new H–H contact at a bonding distance (0.80 Å). So this value isn't comparable with an intact ion's.", "ωB97M-V": 10.16, "PBE0-D3(BJ)": 10.27, "r²SCAN-D4": 10.48, "B2GP-PLYP-D3(BJ)": 10.42, "CCSD(T)": 10.41}], "agreement": {"margin": 0.05, "all methods": {"on_each_member's_sign": {"agree": 3, "disagree": 0}, "on_each_pair's_order": {"agree": 3, "disagree": 0}}, "PBE0-D3(BJ) against ωB97M-V": {"on_each_member's_sign": {"agree": 3, "disagree": 0}, "on_each_pair's_order": {"agree": 3, "disagree": 0}, "mean_difference": 0.0467, "mean_absolute_difference_as_percent_of_the_mean_size": 0.5, "mean_absolute_difference_in_changes_between_members_as_percent_of_their_mean_size": 5.3}, "r²SCAN-D4 against ωB97M-V": {"on_each_member's_sign": {"agree": 3, "disagree": 0}, "on_each_pair's_order": {"agree": 3, "disagree": 0}, "mean_difference": 0.133, "mean_absolute_difference_as_percent_of_the_mean_size": 1.2, "mean_absolute_difference_in_changes_between_members_as_percent_of_their_mean_size": 13.3}, "B2GP-PLYP-D3(BJ) against ωB97M-V": {"on_each_member's_sign": {"agree": 3, "disagree": 0}, "on_each_pair's_order": {"agree": 3, "disagree": 0}, "mean_difference": 0.0433, "mean_absolute_difference_as_percent_of_the_mean_size": 1.2, "mean_absolute_difference_in_changes_between_members_as_percent_of_their_mean_size": 14.7}, "CCSD(T) against ωB97M-V": {"on_each_member's_sign": {"agree": 3, "disagree": 0}, "on_each_pair's_order": {"agree": 3, "disagree": 0}, "mean_difference": 0.0367, "mean_absolute_difference_as_percent_of_the_mean_size": 1.2, "mean_absolute_difference_in_changes_between_members_as_percent_of_their_mean_size": 15.1}}}, {"quantity": "the threshold at 0 K of dissociative attachment, with the electron on what remains, in eV", "methods_and_checks": ["A threshold is the least energy that an electron has to bring for the parts at rest, with no barrier or resonance calculated, and a negative one means that the step gives out energy. Single points in PySCF, in a triple-zeta basis with diffuse functions (quadruple zeta for CCSD(T)), on ωB97X-D3(BJ) structures, with a shared spin–orbit shift and, unless the value is vertical, zero-point energy. A member may never have been made. Each ion has the lowest form that any start reached. Other isomers weren't searched for, and may lie lower. Thresholds of attachment aren't checked against measurements."], "members": [{"member": "e⁻ + MoCl4 → MoCl3⁻ + Cl", "ωB97M-V": 0.78, "PBE0-D3(BJ)": 1.03, "r²SCAN-D4": 1.35, "B2GP-PLYP-D3(BJ)": 1.09, "CCSD(T)": 0.85}, {"member": "e⁻ + MoHCl4 → MoHCl3⁻ + Cl", "note": "CCSD(T) is unsure, since its triples move it by 0.70 eV for this value.", "ωB97M-V": -0.39, "PBE0-D3(BJ)": -0.07, "r²SCAN-D4": 0.23, "B2GP-PLYP-D3(BJ)": 0.02, "CCSD(T)": -0.21}, {"member": "e⁻ + MoH2Cl4 → MoH2Cl3⁻ + Cl", "note": "CCSD(T) is unsure, since its triples move it by 0.76 eV for this value.", "ωB97M-V": -0.98, "PBE0-D3(BJ)": -0.65, "r²SCAN-D4": -0.36, "B2GP-PLYP-D3(BJ)": -0.46, "CCSD(T)": -0.71}], "agreement": {"margin": 0.05, "all methods": {"on_each_member's_sign": {"agree": 2, "disagree": 1}, "on_each_pair's_order": {"agree": 3, "disagree": 0}}, "PBE0-D3(BJ) against ωB97M-V": {"on_each_member's_sign": {"agree": 3, "disagree": 0}, "on_each_pair's_order": {"agree": 3, "disagree": 0}, "mean_difference": 0.3, "mean_absolute_difference_as_percent_of_the_mean_size": 41.9, "mean_absolute_difference_in_changes_between_members_as_percent_of_their_mean_size": 4.5}, "r²SCAN-D4 against ωB97M-V": {"on_each_member's_sign": {"agree": 2, "disagree": 1}, "on_each_pair's_order": {"agree": 3, "disagree": 0}, "mean_difference": 0.603, "mean_absolute_difference_as_percent_of_the_mean_size": 84.2, "mean_absolute_difference_in_changes_between_members_as_percent_of_their_mean_size": 2.8}, "B2GP-PLYP-D3(BJ) against ωB97M-V": {"on_each_member's_sign": {"agree": 2, "disagree": 0, "too_close_to_tell": 1}, "on_each_pair's_order": {"agree": 3, "disagree": 0}, "mean_difference": 0.413, "mean_absolute_difference_as_percent_of_the_mean_size": 57.7, "mean_absolute_difference_in_changes_between_members_as_percent_of_their_mean_size": 11.9}, "CCSD(T) against ωB97M-V": {"on_each_member's_sign": {"agree": 3, "disagree": 0}, "on_each_pair's_order": {"agree": 3, "disagree": 0}, "mean_difference": 0.173, "mean_absolute_difference_as_percent_of_the_mean_size": 24.2, "mean_absolute_difference_in_changes_between_members_as_percent_of_their_mean_size": 11.4}}}]}